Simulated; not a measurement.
{"formula": "Cs2B12H12", "space_group": "Fm-3", "property": "surface energy and band edges", "of": {"face": "(1 1 0)", "termination": "H, with 2 H at 1.07 Å, B at 1.16 Å and B2H2 at 1.77 Å beneath it as cut"}, "method": {"name": "r²SCAN on a slab, with HSE06 for the band edges that are marked so", "program": "dft", "known_error": "In our tests on ten faces, ionisation energies were on average 0.4 eV off in HSE06 and 0.8 in r²SCAN, and up to 1.1 and 1.7 too low (MgO), and seven faces' affinities 0.3 and 0.4 eV off on average, and up to 0.9 and 1.2; the surface energy is untested."}, "notes": ["The band edges are the crystal's own, and leave out the face's states in the gap.", "The cut isn't flat, but goes round some atoms.", "The cut breaks 13.4 Cs–H (3.13 Å) bonds per nm², for the two new faces together.", "The slab is bare and stoichiometric. A learned potential (PET-OMat) chose its cut and starting positions, from which r²SCAN relaxed it, with its middle held. A reconstruction may have been missed.", "The remaining notes are on the crystal's structure and ground state.", "The gap in r²SCAN is typically 20 to 30% too narrow, by our tests."], "caution": "Some of these results are doubtful; see the notes after them.", "values": {"surface_energy_J_per_m2": 0.11, "ionisation_energy_eV": 7.41, "electron_affinity_eV": 1.49, "ionisation_energy_hse06_eV": 7.86, "electron_affinity_hse06_eV": 1.39, "gap_at_face_eV": 5.53, "filled_surface_states_above_valence_top_eV": 0.39, "tensile_surface_stress_averaged_over_directions_N_per_m": 0.0, "outer_atoms_move_out_from_slab_middle_A": {"H": -0.08}}, "structure": {"cell": {"a": 11.272}, "sites": [["Cs", "8c", 0.25, 0.25, 0.25], ["B", "48h", 0, 0.0787, 0.1275], ["H", "48h", 0, 0.1338, 0.2184]], "relaxed_in": "r²SCAN", "starting_structure": "a measured one from the Crystallography Open Database", "slab": {"atoms": 130, "thickness_A": 19.9, "surface_cell": {"a": 7.97, "b": 11.27, "gamma": 90.0}}}, "ground_state": {"method": "r²SCAN", "program": "dft", "energy_above_hull_meV_per_atom": 0, "magnetic_order": "none"}, "notes_on_the_results": {"notes": ["The face is weakly bound and r²SCAN lacks long-range dispersion forces, so its surface energy may be too low."]}, "run_times": {"this_property": ["The learned potential PET-OMat, first guess at the structure, which DFT may not use (26 atoms): 8 s on 4 vCPUs (Intel Xeon).", "The learned potential PET-OMat, screening and relaxations of candidate slabs, 4 runs: from 1.8 min (at most 128 atoms, 1 face) to 4.1 min (at most 200 atoms, 4 faces) on 16 vCPUs, summing to 12 min.", "r²SCAN relaxation in a fixed cell, 6 runs (cell with vacuum): from 12 s (52 atoms, 9 k-points, 3 steps) to 74 s (156 atoms, 3 k-points, 5 steps) on 16 vCPUs, summing to 3.4 min.", "r²SCAN single point, 8 runs (cell with vacuum): from 8 s (52 atoms, 9 k-points) to 54 s (156 atoms, 6 k-points) on 16 vCPUs, summing to 3.1 min.", "r²SCAN single point, 4 runs: from 13 s (26 atoms, 36 k-points) to 20 s (26 atoms, 60 k-points) on 4 vCPUs (Intel Xeon), summing to 66 s.", "r²SCAN single point with band energies, 3 runs (cell with vacuum): from 22 s (78 atoms, 9 k-points, bands at 8 k-points) to 3.6 min (156 atoms, 6 k-points, bands at 17 k-points) on 16 vCPUs (AMD EPYC), summing to 4.9 min.", "r²SCAN single point with band energies, 2 runs (26 atoms, bands at 1 k-point): 6 s (16 k-points) and 6 s (3×3×3 k-mesh) on 4 vCPUs (Intel Xeon).", "HSE06 single point with band energies (26 atoms, 16 k-points, bands at 2 k-points): 8 s on 16 vCPUs (AMD EPYC).", "HSE06 single point, 3 runs (cell with vacuum): from 18 s (52 atoms, 4 k-points) to 80 s (78 atoms, 4 k-points) on 16 vCPUs, summing to 2.8 min.", "Together these used 7.1 vCPU-hours.", "These runs were for 3 cuts of its faces together."]}}